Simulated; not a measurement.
{"formula": "CsFeP2S7", "space_group": "C2", "property": "altermagnetism and spin splitting", "method": {"name": "r²SCAN+rVV10", "program": "dft", "known_error": "Its classing of a given order agreed with a second analysis for all 137 antiferromagnets in our tests, so it is as sure as the calculated order and structure."}, "notes": ["In the calculated order, spins are opposed in all of the Fe–Fe pairs at 6.45 Å and in none at 6.69 Å. The real crystal's pattern can be another.", "The remaining notes are on the crystal's structure and ground state.", "Without a U, the gap in r²SCAN+rVV10 of a compound with moments on an open d shell can be several times too narrow.", "r²SCAN+rVV10 can choose the wrong magnetic order, or give one to a crystal that really has none."], "structure": {"cell": {"a": 8.627, "b": 9.58, "c": 6.686, "beta": 97.99}, "sites": [["Cs", "2a", 0, 0, 0], ["Fe", "2b", 0, 0.5963, 0.5], ["P", "4c", 0.1974, 0.2447, 0.5784], ["S", "2b", 0, 0.1092, 0.5], ["S", "4c", 0.1325, 0.4143, 0.7237], ["S", "4c", 0.1587, 0.6244, 0.2273], ["S", "4c", 0.1934, 0.7687, 0.6669]], "relaxed_in": "r²SCAN+rVV10", "starting_structure": "a calculated one from the Alexandria database"}, "values": {"is_altermagnet": false, "largest_spin_moment_within_a_sphere_μB": 3.78}, "ground_state": {"method": "r²SCAN+rVV10", "program": "dft", "energy_above_hull_meV_per_atom": 6, "magnetic_order": "antiferromagnetic"}, "notes_on_the_results": {"notes": ["It isn't an altermagnet, since a translation takes one spin's atoms to the other's, which makes the two spins' bands the same at every k-point. None of the orders that were searched is one."]}}